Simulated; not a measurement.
{"formula": "PbO2", "space_group": "C2/m", "property": "Seebeck coefficient against doping and temperature", "of": {"carriers": "electrons"}, "method": {"name": "Boltzmann equation at a constant relaxation time, on HSE06's bands with spin–orbit coupling, as our own script fitted them to its levels and r²SCAN's", "program": "The DFT code and BoltzTraP2 26.3.1", "known_error": "In our tests on five undoped semimetals at 300 K, it had the wrong sign in two, and missed the measured coefficients by 8 to 79 μV/K, while it gave another, Fe₂VAl, a false gap of about 1 eV. In later tests with the DFT code on ScAs and WSi₂, whose bands overlap by over 1 eV, it had the right signs, and missed their small coefficients by up to 7 μV/K. In our tests on 16 doped crystals with gaps under 1 eV in r²SCAN, it missed 66 measured coefficients by 20 μV/K in the median, and nine in ten by under 70."}, "notes": ["BoltzTraP2 interpolated the bands from 239 k-points that symmetry leaves distinct, and misses further points near the edges by about 2 meV.", "Each mass is that of one parabolic band with as many electrons and the same conductivity or Seebeck coefficient. Those are of the electrons alone, and count the undoped crystal's own among them.", "The values without an axis are for grains of all orientations side by side. In so low a symmetry the axes are the conductivity's principal ones, which are found anew at each doping and temperature.", "While one sign of carrier conducts, the coefficient depends on how the relaxation time changes with energy, and not on its length. The second set of values has scattering in proportion to the density of states, which in doped crystals missed measurements by more, nearly always falling short, and sometimes had the wrong sign.", "The highest power factor is sought among the dopings of 10¹⁷ to 10²¹ per cm³ that give the coefficient the carriers' own sign, and leave the Fermi level within 0.5 eV of the gap.", "Doping only moves the Fermi level in the static crystal's bands, which is crude at 10²¹ per cm³. Phonon drag and polarons are left out, and whether the crystal can be so doped or so heated isn't calculated."], "caution": "Some of these results are doubtful; see the notes after them.", "values": {"net_doping_per_cm3": [1e+18, 1e+19, 1e+20, 1e+21], "seebeck_coefficient_microvolt_per_K": {"300 K": [-281, -112, -29, null], "600 K": [-371, -184, -57, null], "900 K": [-352, -232, -84, null]}, "seebeck_coefficient_with_scattering_by_density_of_states_microvolt_per_K": {"300 K": [-234, -77, -13, null], "600 K": [-320, -139, -28, null], "900 K": [-319, -182, -45, null]}, "seebeck_coefficient_by_axis_microvolt_per_K": {"best conducting": {"300 K": [-281, -112, -29, null], "600 K": [-371, -185, -57, null], "900 K": [-355, -233, -84, null]}, "second": {"300 K": [-280, -110, -29, null], "600 K": [-368, -183, -57, null], "900 K": [-342, -230, -83, null]}, "third": {"300 K": [-283, -113, -29, null], "600 K": [-372, -186, -57, null], "900 K": [-358, -234, -84, null]}}, "conductivity_over_relaxation_time_1e18_per_ohm_m_s": {"300 K": [0.15, 1.4, 12, null], "600 K": [0.14, 1.4, 12, null], "900 K": [0.25, 1.3, 11, null]}, "conductivity_over_relaxation_time_by_axis_1e18_per_ohm_m_s": {"best conducting": {"300 K": [0.17, 1.6, 14, null], "600 K": [0.16, 1.6, 14, null], "900 K": [0.29, 1.5, 13, null]}, "second": {"300 K": [0.15, 1.4, 12, null], "600 K": [0.14, 1.4, 11, null], "900 K": [0.25, 1.3, 11, null]}, "third": {"300 K": [0.12, 1.2, 10, null], "600 K": [0.12, 1.2, 10, null], "900 K": [0.21, 1.1, 9.9, null]}}, "undoped_seebeck_coefficient_microvolt_per_K": {"600 K": -542, "900 K": -360}, "undoped_seebeck_coefficient_with_scattering_by_density_of_states_microvolt_per_K": {"600 K": -569, "900 K": -351}, "undoped_seebeck_coefficient_by_axis_microvolt_per_K": {"best conducting": {"600 K": -554, "900 K": -366}, "second": {"600 K": -510, "900 K": -343}, "third": {"600 K": -564, "900 K": -372}}, "undoped_conductivity_over_relaxation_time_1e18_per_ohm_m_s": {"600 K": 0.0079, "900 K": 0.18}, "undoped_conductivity_over_relaxation_time_by_axis_1e18_per_ohm_m_s": {"best conducting": {"600 K": 0.009, "900 K": 0.2}, "second": {"600 K": 0.0081, "900 K": 0.18}, "third": {"600 K": 0.0066, "900 K": 0.15}}, "undoped_carriers_of_each_sign_per_cm3": {"600 K": 5.4e+16, "900 K": 1.3e+18}, "fermi_level_above_the_conduction_band_bottom_eV": {"300 K": [-0.02, 0.08, 0.37, null], "600 K": [-0.09, 0.05, 0.36, null], "900 K": [-0.14, 0.01, 0.35, null]}, "conductivity_mass_in_electron_masses": {"300 K": [0.19, 0.2, 0.24, null], "600 K": [0.2, 0.21, 0.24, null], "900 K": [0.21, 0.22, 0.25, null]}, "seebeck_mass_in_electron_masses": {"300 K": [0.19, 0.19, 0.21, null], "600 K": [0.19, 0.19, 0.21, null], "900 K": [0.2, 0.2, 0.21, null]}, "highest_power_factor_over_relaxation_time_1e10_W_per_m_K2_s": {"300 K": 1.8, "600 K": 4.9, "900 K": 8.9}, "doping_at_that_power_factor_per_cm3": {"300 K": 7e+18, "600 K": 2e+19, "900 K": 4e+19}, "seebeck_coefficient_at_that_power_factor_microvolt_per_K": {"300 K": -133, "600 K": -132, "900 K": -134}, "gap_of_these_bands_eV": 0.77}, "structure": {"cell": {"a": 15.581, "b": 3.396, "c": 5.018, "beta": 95.19}, "sites": [["Pb", "2a", 0, 0, 0], ["Pb", "4i", 0.3413, 0, 0.4544], ["O", "4i", 0.0903, 0, 0.351], ["O", "4i", 0.2335, 0, 0.7183], ["O", "4i", 0.4302, 0, 0.149]], "relaxed_in": "r²SCAN", "starting_structure": "a calculated one from the Open Quantum Materials Database"}, "ground_state": {"method": "r²SCAN", "program": "dft", "energy_above_hull_meV_per_atom": 45, "magnetic_order": "none"}, "notes_on_the_results": {"notes": ["The bands are r²SCAN's, corrected by a fit to HSE06's own levels at 78 k-points. Near the edges the fit misses a point that is left out of it by about 17 meV, on average.", "The bands have a gap of 0.77 eV, against a gap of 0.09 eV in r²SCAN with spin–orbit coupling.", "Within 0.3 eV of their bottom, the conduction bands have minima at Γ (one valley). Near the valence band's top the fit misses one of HSE06's own levels by 78 meV.", "The undoped crystal's own electrons and holes change the coefficient by 10 μV/K or more up to 10¹⁸ per cm³ at 900 K, and the second set's often at heavier doping and lower temperature too. Those values hang on the gap, and on giving electrons and holes the same relaxation time.", "The undoped values hang on the gap, and the coefficient above all on the assumption that electrons and holes have the same relaxation time. At 600 K they hold only for a perfect crystal, since a real one's defects can outnumber so few carriers. At 300 K the gap is too wide for the sums to give them.", "A null Seebeck coefficient at one doping is where the Fermi level would lie over 0.5 eV beyond the gap, which wasn't calculated.", "The remaining notes are on the crystal's structure and ground state.", "The crystal's relaxation moved far from the starting structure.", "The crystal lies 45 meV per atom above another structure of this formula, a measured one (COD 9014175) in space group P4_2/mnm.", "In r²SCAN, a gap as narrow as this crystal's is often half the real one, or less."]}, "run_times": {"this_property": ["r²SCAN+SOC single point with band energies, 7 runs (9 atoms, 384 k-points): from 22 s (bands at 94 k-points) to 34 s (bands at 86 k-points) on 16 vCPUs (Intel Xeon), summing to 3.1 min.", "Gaussian-process model of a hybrid's correction to the bands, 4 runs: 1 to 2 s each on 4 vCPUs (AMD EPYC), summing to 7 s.", "HSE06+SOC single point with band energies, 3 runs (9 atoms, 36 k-points, light settings): from 55 s to 1.9 min (both of those: bands at 20 k-points) on 16 vCPUs (Intel Xeon), summing to 4.5 min.", "BoltzTraP2, band interpolation and Boltzmann transport (9 atoms, 9 bands, 239 irreducible k-points): 18 s on 4 vCPUs (AMD EPYC).", "BoltzTraP2, band interpolation and search for valleys (9 atoms, 9 bands, 239 irreducible k-points): 12 s on 4 vCPUs (AMD EPYC).", "Together these used 2.1 vCPU-hours."]}}